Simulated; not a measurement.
{"series": "Responses to fields and strains: Al0.67Sc0.33N with n Be on cation sites and n O on anion sites, in a cell of 48 formula units, stress-free", "what_changes": "the number n", "about": "These values are gathered from the members' own records, and the series may have further members that aren't given here. A pair of members is compared in the methods that have both. The methods disagree on it if two put it in opposite orders, each by more than any stated margin, and it's otherwise too close to tell if one is within that margin. Signs are counted likewise. A percentage is null where the mean size is within the margin. Agreement between methods doesn't show that they're right.", "quantities": [{"quantity": "the wurtzite phase's static permittivity along c", "methods_and_checks": ["DFT, for one domain at 0 K, from structures that the learned potential PET-MAD proposed. Each functional has its own relaxations. Against measurements, the static permittivity of stress-free cells in r²SCAN+rVV10 had errors of −35 to +15% (9 values) in AlN and its alloys."], "members": [{"member": "n = 0 (Al32Sc16N48)", "r²SCAN+rVV10": 12.93, "r²SCAN": 12.89, "PBEsol": 13.91, "LDA": 13.76, "HSE06": 12.78}, {"member": "n = 1 (Al31Sc16BeN47O)", "r²SCAN+rVV10": 13.13, "r²SCAN": 13.08, "PBEsol": 14.14, "LDA": 14.03, "HSE06": 12.94}, {"member": "n = 2 (Al30Sc16Be2N46O2)", "r²SCAN+rVV10": 13.24, "r²SCAN": 13.18, "PBEsol": 14.3, "LDA": 14.25, "HSE06": 13.03}, {"member": "n = 4 (Al28Sc16Be4N44O4)", "r²SCAN+rVV10": 14.39, "r²SCAN": 14.2, "PBEsol": 16.01, "LDA": 18.65, "HSE06": 14.05}], "agreement": {"margin": 0.05, "all methods": {"on_each_member's_sign": {"agree": 4, "disagree": 0}, "on_each_pair's_order": {"agree": 6, "disagree": 0}}, "r²SCAN against r²SCAN+rVV10": {"on_each_member's_sign": {"agree": 4, "disagree": 0}, "on_each_pair's_order": {"agree": 6, "disagree": 0}, "mean_difference": -0.085, "mean_absolute_difference_as_percent_of_the_mean_size": 0.6, "mean_absolute_difference_in_changes_between_members_as_percent_of_their_mean_size": 10.2}, "PBEsol against r²SCAN+rVV10": {"on_each_member's_sign": {"agree": 4, "disagree": 0}, "on_each_pair's_order": {"agree": 6, "disagree": 0}, "mean_difference": 1.17, "mean_absolute_difference_as_percent_of_the_mean_size": 8.7, "mean_absolute_difference_in_changes_between_members_as_percent_of_their_mean_size": 43.9}, "LDA against r²SCAN+rVV10": {"on_each_member's_sign": {"agree": 4, "disagree": 0}, "on_each_pair's_order": {"agree": 6, "disagree": 0}, "mean_difference": 1.75, "mean_absolute_difference_as_percent_of_the_mean_size": 13.0, "mean_absolute_difference_in_changes_between_members_as_percent_of_their_mean_size": 231.6}, "HSE06 against r²SCAN+rVV10": {"on_each_member's_sign": {"agree": 4, "disagree": 0}, "on_each_pair's_order": {"agree": 6, "disagree": 0}, "mean_difference": -0.223, "mean_absolute_difference_as_percent_of_the_mean_size": 1.7, "mean_absolute_difference_in_changes_between_members_as_percent_of_their_mean_size": 13.1}}}, {"quantity": "the wurtzite phase's e33, in C/m²", "methods_and_checks": ["DFT, for one domain at 0 K, from structures that the learned potential PET-MAD proposed. Each functional has its own relaxations. Against measurements, the constants e of stress-free cells in r²SCAN+rVV10 had errors of −13 to +24% (14 values) in AlN and its alloys."], "members": [{"member": "n = 0 (Al32Sc16N48)", "r²SCAN+rVV10": 2.52, "r²SCAN": 2.41, "PBEsol": 2.69, "LDA": 2.85, "HSE06": 2.53}, {"member": "n = 1 (Al31Sc16BeN47O)", "r²SCAN+rVV10": 2.58, "r²SCAN": 2.46, "PBEsol": 2.76, "LDA": 2.95, "HSE06": 2.57}, {"member": "n = 2 (Al30Sc16Be2N46O2)", "r²SCAN+rVV10": 2.62, "r²SCAN": 2.5, "PBEsol": 2.81, "LDA": 3.03, "HSE06": 2.6}, {"member": "n = 4 (Al28Sc16Be4N44O4)", "r²SCAN+rVV10": 2.55, "r²SCAN": 2.42, "PBEsol": 2.76, "LDA": 3.91, "HSE06": 2.51}], "agreement": {"margin": 0.015, "all methods": {"on_each_member's_sign": {"agree": 4, "disagree": 0}, "on_each_pair's_order": {"agree": 3, "disagree": 3}}, "r²SCAN against r²SCAN+rVV10": {"on_each_member's_sign": {"agree": 4, "disagree": 0}, "on_each_pair's_order": {"agree": 5, "disagree": 0, "too_close_to_tell": 1}, "mean_difference": -0.12, "mean_absolute_difference_as_percent_of_the_mean_size": 4.7, "mean_absolute_difference_in_changes_between_members_as_percent_of_their_mean_size": 18.2}, "PBEsol against r²SCAN+rVV10": {"on_each_member's_sign": {"agree": 4, "disagree": 0}, "on_each_pair's_order": {"agree": 5, "disagree": 0, "too_close_to_tell": 1}, "mean_difference": 0.187, "mean_absolute_difference_as_percent_of_the_mean_size": 7.3, "mean_absolute_difference_in_changes_between_members_as_percent_of_their_mean_size": 39.4}, "LDA against r²SCAN+rVV10": {"on_each_member's_sign": {"agree": 4, "disagree": 0}, "on_each_pair's_order": {"agree": 4, "disagree": 2}, "mean_difference": 0.618, "mean_absolute_difference_as_percent_of_the_mean_size": 24.1, "mean_absolute_difference_in_changes_between_members_as_percent_of_their_mean_size": 948.5}, "HSE06 against r²SCAN+rVV10": {"on_each_member's_sign": {"agree": 4, "disagree": 0}, "on_each_pair's_order": {"agree": 5, "disagree": 1}, "mean_difference": -0.015, "mean_absolute_difference_as_percent_of_the_mean_size": 0.8, "mean_absolute_difference_in_changes_between_members_as_percent_of_their_mean_size": 48.5}}}, {"quantity": "the wurtzite phase's d33 with its plane clamped, in pm/V", "methods_and_checks": ["DFT, for one domain at 0 K, from structures that the learned potential PET-MAD proposed. Each functional has its own relaxations. Against measurements, the constants d of stress-free cells in r²SCAN+rVV10 had errors of −22 to +28% (9 values) in AlN and its alloys."], "members": [{"member": "n = 0 (Al32Sc16N48)", "r²SCAN+rVV10": 12.06, "r²SCAN": 11.32, "PBEsol": 14.52, "LDA": 15.29, "HSE06": 12.17}, {"member": "n = 1 (Al31Sc16BeN47O)", "r²SCAN+rVV10": 12.62, "r²SCAN": 11.8, "PBEsol": 15.33, "LDA": 16.4, "HSE06": 12.57}, {"member": "n = 2 (Al30Sc16Be2N46O2)", "r²SCAN+rVV10": 12.88, "r²SCAN": 12.03, "PBEsol": 15.83, "LDA": 17.16, "HSE06": 12.78}, {"member": "n = 4 (Al28Sc16Be4N44O4)", "note": "Its own record lists a doubt. The wurtzite phase's softest strain has a modulus of 71 GPa in r²SCAN+rVV10, 73 GPa in r²SCAN, 64 GPa in PBEsol, 39 GPa in LDA and 74 GPa in HSE06, so the constants d that involve it are uncertain.", "r²SCAN+rVV10": 13.19, "r²SCAN": 12.17, "PBEsol": 16.86, "LDA": 32.48, "HSE06": 12.83}], "agreement": {"margin": 0.05, "all methods": {"on_each_member's_sign": {"agree": 4, "disagree": 0}, "on_each_pair's_order": {"agree": 5, "disagree": 0, "too_close_to_tell": 1}}, "r²SCAN against r²SCAN+rVV10": {"on_each_member's_sign": {"agree": 4, "disagree": 0}, "on_each_pair's_order": {"agree": 6, "disagree": 0}, "mean_difference": -0.857, "mean_absolute_difference_as_percent_of_the_mean_size": 6.8, "mean_absolute_difference_in_changes_between_members_as_percent_of_their_mean_size": 23.8}, "PBEsol against r²SCAN+rVV10": {"on_each_member's_sign": {"agree": 4, "disagree": 0}, "on_each_pair's_order": {"agree": 6, "disagree": 0}, "mean_difference": 2.95, "mean_absolute_difference_as_percent_of_the_mean_size": 23.2, "mean_absolute_difference_in_changes_between_members_as_percent_of_their_mean_size": 106.0}, "LDA against r²SCAN+rVV10": {"on_each_member's_sign": {"agree": 4, "disagree": 0}, "on_each_pair's_order": {"agree": 6, "disagree": 0}, "mean_difference": 7.64, "mean_absolute_difference_as_percent_of_the_mean_size": 60.3, "mean_absolute_difference_in_changes_between_members_as_percent_of_their_mean_size": 1333.7}, "HSE06 against r²SCAN+rVV10": {"on_each_member's_sign": {"agree": 4, "disagree": 0}, "on_each_pair's_order": {"agree": 5, "disagree": 0, "too_close_to_tell": 1}, "mean_difference": -0.1, "mean_absolute_difference_as_percent_of_the_mean_size": 1.2, "mean_absolute_difference_in_changes_between_members_as_percent_of_their_mean_size": 40.0}}}, {"quantity": "the wurtzite phase's thickness coupling kt², in %", "methods_and_checks": ["DFT, for one domain at 0 K, from structures that the learned potential PET-MAD proposed. Each functional has its own relaxations. Against measurements, the coupling of stress-free cells in r²SCAN+rVV10 had errors of −4 to +94% (7 values) in AlN and its alloys."], "members": [{"member": "n = 0 (Al32Sc16N48)", "r²SCAN+rVV10": 21.0, "r²SCAN": 19.3, "PBEsol": 24.0, "LDA": 26.4, "HSE06": 21.4}, {"member": "n = 1 (Al31Sc16BeN47O)", "r²SCAN+rVV10": 21.9, "r²SCAN": 20.1, "PBEsol": 25.2, "LDA": 28.0, "HSE06": 22.0}, {"member": "n = 2 (Al30Sc16Be2N46O2)", "r²SCAN+rVV10": 22.3, "r²SCAN": 20.5, "PBEsol": 26.0, "LDA": 29.2, "HSE06": 22.3}, {"member": "n = 4 (Al28Sc16Be4N44O4)", "r²SCAN+rVV10": 20.9, "r²SCAN": 19.0, "PBEsol": 24.7, "LDA": 43.4, "HSE06": 20.5}], "agreement": {"margin": 0.15, "all methods": {"on_each_member's_sign": {"agree": 4, "disagree": 0}, "on_each_pair's_order": {"agree": 3, "disagree": 3}}, "r²SCAN against r²SCAN+rVV10": {"on_each_member's_sign": {"agree": 4, "disagree": 0}, "on_each_pair's_order": {"agree": 5, "disagree": 0, "too_close_to_tell": 1}, "mean_difference": -1.8, "mean_absolute_difference_as_percent_of_the_mean_size": 8.4, "mean_absolute_difference_in_changes_between_members_as_percent_of_their_mean_size": 11.8}, "PBEsol against r²SCAN+rVV10": {"on_each_member's_sign": {"agree": 4, "disagree": 0}, "on_each_pair's_order": {"agree": 5, "disagree": 0, "too_close_to_tell": 1}, "mean_difference": 3.45, "mean_absolute_difference_as_percent_of_the_mean_size": 16.0, "mean_absolute_difference_in_changes_between_members_as_percent_of_their_mean_size": 54.9}, "LDA against r²SCAN+rVV10": {"on_each_member's_sign": {"agree": 4, "disagree": 0}, "on_each_pair's_order": {"agree": 3, "disagree": 2, "too_close_to_tell": 1}, "mean_difference": 10.2, "mean_absolute_difference_as_percent_of_the_mean_size": 47.5, "mean_absolute_difference_in_changes_between_members_as_percent_of_their_mean_size": 1021.6}, "HSE06 against r²SCAN+rVV10": {"on_each_member's_sign": {"agree": 4, "disagree": 0}, "on_each_pair's_order": {"agree": 5, "disagree": 0, "too_close_to_tell": 1}, "mean_difference": 0.025, "mean_absolute_difference_as_percent_of_the_mean_size": 1.0, "mean_absolute_difference_in_changes_between_members_as_percent_of_their_mean_size": 49.0}}}, {"quantity": "the wurtzite phase's C33, in GPa", "methods_and_checks": ["DFT, for one domain at 0 K, from structures that the learned potential PET-MAD proposed. Each functional has its own relaxations. Against measurements, the stiffness of stress-free cells in r²SCAN+rVV10 had errors of −16 to +14% (19 values) in AlN and its alloys."], "members": [{"member": "n = 0 (Al32Sc16N48)", "r²SCAN+rVV10": 209.0, "r²SCAN": 213.0, "PBEsol": 185.0, "LDA": 187.0, "HSE06": 208.0}, {"member": "n = 1 (Al31Sc16BeN47O)", "r²SCAN+rVV10": 204.0, "r²SCAN": 209.0, "PBEsol": 180.0, "LDA": 180.0, "HSE06": 204.0}, {"member": "n = 2 (Al30Sc16Be2N46O2)", "r²SCAN+rVV10": 203.0, "r²SCAN": 208.0, "PBEsol": 178.0, "LDA": 177.0, "HSE06": 203.0}, {"member": "n = 4 (Al28Sc16Be4N44O4)", "r²SCAN+rVV10": 193.0, "r²SCAN": 199.0, "PBEsol": 164.0, "LDA": 120.0, "HSE06": 195.0}], "agreement": {"margin": 1.5, "all methods": {"on_each_member's_sign": {"agree": 4, "disagree": 0}, "on_each_pair's_order": {"agree": 5, "disagree": 0, "too_close_to_tell": 1}}, "r²SCAN against r²SCAN+rVV10": {"on_each_member's_sign": {"agree": 4, "disagree": 0}, "on_each_pair's_order": {"agree": 5, "disagree": 0, "too_close_to_tell": 1}, "mean_difference": 5.0, "mean_absolute_difference_as_percent_of_the_mean_size": 2.5, "mean_absolute_difference_in_changes_between_members_as_percent_of_their_mean_size": 12.2}, "PBEsol against r²SCAN+rVV10": {"on_each_member's_sign": {"agree": 4, "disagree": 0}, "on_each_pair's_order": {"agree": 5, "disagree": 0, "too_close_to_tell": 1}, "mean_difference": -25.5, "mean_absolute_difference_as_percent_of_the_mean_size": 12.6, "mean_absolute_difference_in_changes_between_members_as_percent_of_their_mean_size": 32.7}, "LDA against r²SCAN+rVV10": {"on_each_member's_sign": {"agree": 4, "disagree": 0}, "on_each_pair's_order": {"agree": 5, "disagree": 0, "too_close_to_tell": 1}, "mean_difference": -36.2, "mean_absolute_difference_as_percent_of_the_mean_size": 17.9, "mean_absolute_difference_in_changes_between_members_as_percent_of_their_mean_size": 316.3}, "HSE06 against r²SCAN+rVV10": {"on_each_member's_sign": {"agree": 4, "disagree": 0}, "on_each_pair's_order": {"agree": 5, "disagree": 0, "too_close_to_tell": 1}, "mean_difference": 0.25, "mean_absolute_difference_as_percent_of_the_mean_size": 0.4, "mean_absolute_difference_in_changes_between_members_as_percent_of_their_mean_size": 18.4}}}]}